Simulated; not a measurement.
{"formula": "NaFeO2", "space_group": "Pna2_1", "property": "relaxed structure and ground state", "method": {"name": "PBEsol", "program": "VASP 6.6.1", "in_general": "The crystal is relaxed with density functional theory in VASP, a plane-wave PAW code, using PBEsol, a GGA functional, with spin. DFT starts from a learned potential's guess (PET-MAD or PET-OMat) where that lies near the starting structure, and from the starting structure too where the guess goes far. A few collinear magnetic orders are tried wherever a moment survives, and the relaxation keeps the starting symmetry unless such an order lowers it. All this is at 0 K, for perfectly ordered crystals, without zero-point energy, spin–orbit coupling, a Hubbard U or long-range dispersion forces. VASP gives the energies, forces and stresses, and our own optimiser moves the atoms and the cell, with the stress corrected for the finite cutoff."}, "values": {"volume_Å3_per_atom": 13.32, "density_g_per_cm3": 3.45, "formation_energy_eV_per_atom": -1.513, "band_gap_eV": 1.48, "least_direct_gap_eV": 1.51, "magnetic_order": "antiferromagnetic", "net_spin_moment_μB_per_formula_unit": 0.0, "largest_atomic_spin_moment_μB": 3.13}, "structure": {"cell": {"a": 5.649, "b": 6.993, "c": 5.394}, "sites": [["Na", "4a", 0.0808, 0.1226, 0], ["Fe", "4a", 0.0681, 0.6275, 0.0115], ["O", "4a", 0.0416, 0.5852, 0.3466], ["O", "4a", 0.1173, 0.1634, 0.4311]], "relaxed_in": "PBEsol", "starting_structure": "a measured one from the Crystallography Open Database", "before_relaxation": {"space_group": "Pna2_1", "cell": {"a": 5.672, "b": 7.136, "c": 5.377}, "sites": [["Na", "4a", 0.084, 0.151, 0], ["Fe", "4a", 0.062, 0.63, 0.011], ["O", "4a", 0.043, 0.584, 0.35], ["O", "4a", 0.12, 0.153, 0.438]]}}, "measured": ["Measured at an unlisted temperature: a = 5.672 Å, b = 7.136 Å and c = 5.377 Å (Bertaut et al., Journal de physique, 1964; COD 1008191). The relaxed volume is 2.1% smaller. In the measured cell, the relaxed fractional coordinates put every atom within 0.21 Å of its measured place."], "notes_on_the_results": {"notes": ["Relaxed NaFeO₂: space group Pna2_1, 16 atoms in the primitive cell, 13.32 Å³ per atom, 3.45 g/cm³", "Neighbours: Na has 4 O at 2.30 to 2.35 Å [NaO₄ tetrahedron, angles 104 to 124°; 1 more O at 3.09 Å]. Fe has 4 O (2 at 1.84 and 2 at 1.85 Å) [FeO₄ tetrahedron]. O1 has 2 Fe at 1.84 Å (129° apart) and 2 Na at 2.30 and 2.31 Å. O2 has 2 Fe at 1.85 Å (127° apart) and 2 Na at 2.32 and 2.35 Å. The shortest Na–Fe distance is 3.26 Å, Fe–Fe 3.30 Å and Na–Na 3.32 Å.", "DFT ends in this structure both from the starting structure and from a learned potential's guess.", "Formation energy: −1.513 eV per atom, from bcc Na (space group Im-3m), hcp Fe (space group P6_3/mmc, antiferromagnetic in PBEsol, unlike the real metal; PBEsol puts this form 36 meV per atom lower than bcc Fe) and O₂ molecules.", "Magnetism: antiferromagnetic, with no net moment. Spins are opposed in all of the Fe–Fe pairs at 3.30 Å and in all at 3.32 Å. The spins form alternating (010) layers, 1.8 Å apart. The moments within atomic spheres, whose radii are about 0.4 of each atom's shortest bond and so grow with it, are Fe ±3.13 μB.", "This is the lowest state found from 14 collinear starts. On the structure relaxed from parallel spins, rougher runs with fewer k-points give the states these energies in meV per Fe, by the share of Fe–Fe pairs that are opposed: this order (all at 3.33 Å, all at 3.36 Å and all at 6.11 Å), −609; all at 3.33 Å, half at 3.36 Å and half at 6.11 Å, −480; half at 3.33 Å, all at 3.36 Å and all at 6.11 Å, −477; half at 3.33 Å, all at 3.36 Å and none at 6.11 Å, −477; parallel, 0. With each relaxed and with the full k-points, this state lies 681 meV per Fe below parallel spins. The list leaves out further states, from −340 up.", "Band gap (PBEsol): 1.48 eV, indirect, from the zone-boundary point k = (0, 0.5, 0.5) to the zone-boundary point k = (0.5, 0.5, 0.5). The least direct gap is 1.51 eV, at the zone-boundary point k = (0.5, 0.5, 0.5). Here k is in the reciprocal axes of the conventional cell."]}, "run_times": {"this_calculation": ["VASP, PBEsol single point, 23 runs: from 35 s (16 atoms, 48 k-points, light settings) to 4.9 min (32 atoms, 24 k-points, spin-polarised, light settings) on 32 vCPUs, summing to 54 min.", "The learned potential PET-OMat, finite-difference Hessian to precondition DFT's relaxation, 3 runs (16 atoms): 11 to 12 s each on 4 vCPUs (AMD EPYC), summing to 34 s.", "VASP, PBEsol relaxation, 3 runs (16 atoms, spin-polarised): from 4.3 min (24 k-points, 5 steps) to 7.8 min (36 k-points, 8 steps) on 32 vCPUs (AMD EPYC), summing to 18 min.", "VASP, PBEsol single point with band energies (16 atoms, 96 k-points, bands at 165 k-points, spin-polarised): 9.4 min on 32 vCPUs (AMD EPYC).", "Together these used 44 vCPU-hours."]}}